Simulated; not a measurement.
{"formula": "W2TeSe3", "space_group": "P3m1", "property": "band gap", "method": {"name": "HSE06, without phonons or spin–orbit coupling, but for the values that name the coupling", "program": "dft", "known_error": "In our tests on 150 semiconductors to which it gave 1 to 4 eV, HSE06 missed the measured gap by 0.3 eV on average, and was up to about 1 eV too narrow in ionic ones."}, "notes": ["The change that spin–orbit coupling makes to the gap is from HSE06 made self-consistent with it.", "In our tests on 16 gaps under 4 eV, HSE06 with the coupling was 0.2 eV narrower than measured on average, and it can be 1 eV narrower in an ionic crystal."], "caution": "The crystal's structure or ground state is in some doubt; see the notes after the results.", "values": {"band_gap_eV": 1.29, "gap_type": "indirect", "valence_top_at": "Γ", "conduction_bottom_at": "K", "least_direct_gap_eV": 1.47, "least_direct_gap_at": "K", "band_gap_with_spin_orbit_eV": 1.18, "gap_type_with_spin_orbit": "direct, or nearly so", "least_direct_gap_with_spin_orbit_eV": 1.18}, "structure": {"cell": {"a": 3.356, "c": 13.418}, "sites": [["W", "1a", 0, 0, 0], ["W", "1b", "1/3", "2/3", 0.4844], ["Te", "1a", 0, 0, 0.6248], ["Se", "1a", 0, 0, 0.3627], ["Se", "1b", "1/3", "2/3", 0.1227], ["Se", "1b", "1/3", "2/3", 0.8774]], "relaxed_in": "r²SCAN+rVV10", "starting_structure": "a calculated one from the Alexandria database"}, "ground_state": {"method": "r²SCAN+rVV10", "program": "dft", "energy_above_hull_meV_per_atom": 32, "band_gap_eV": 0.96, "band_gap_with_spin_orbit_eV": 0.86, "magnetic_order": "none"}, "notes_on_the_results": {"notes": ["The remaining notes are on the crystal's structure and ground state.", "Learned potentials relaxed some other structures of this formula and put them higher, and DFT didn't calculate them, so one may still be lower."]}, "run_times": {"this_property": ["HSE06 single point with band energies (6 atoms, 144 k-points, bands at 3 k-points): 23 s on 16 vCPUs (AMD EPYC).", "HSE06 single point (6 atoms, 144 k-points): 40 s on 16 vCPUs (AMD EPYC).", "HSE06 single point (6 atoms, 36 k-points): 8 s on 16 vCPUs (AMD EPYC).", "HSE06+SOC single point (6 atoms, 36 k-points): 34 s on 16 vCPUs (AMD EPYC).", "Together these used 28 vCPU-minutes."]}}